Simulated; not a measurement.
{"formula": "Ti2Fe2IrPtAl2", "space_group": "P-4m2", "property": "electric field gradients and quadrupole couplings", "method": {"name": "r²SCAN", "program": "dft", "known_error": "In our tests on 74 crystals, none a known magnet or with a U, 83 quadrupole couplings lay typically 10% from the measured ones, but small ones can be far off, and in four salts with nearly degenerate d orbitals Fe's Mössbauer splittings were mostly 1.6 to 3 times too large."}, "notes": ["Spin–orbit coupling is left out, which can move the gradients at and beside Ir and Pt. In our tests it moved some heavy elements' by next to nothing, and Bi's in Bi₂Se₃ by over half.", "The gradients are those of the magnetic state, whose order, uneven filling of the orbitals or slight distortion can give a site a gradient or an asymmetry that the structure's symmetry forbids.", "The remaining notes are on the crystal's structure and ground state.", "r²SCAN puts the magnetic metals Cr, Fe and Co too low in energy beside many of their compounds, so one that has been made can seem unstable, most of all where that element is among its competing phases.", "r²SCAN can give a metal moments that are too large, or that the real one lacks, and can choose the wrong order."], "caution": "Some of these results are doubtful; see the notes after them.", "values": {"sites": null}, "structure": {"cell": {"a": 4.228, "c": 6.066}, "sites": [["Ti", "2g", 0, 0.5, 0.2462], ["Fe", "1a", 0, 0, 0], ["Fe", "1c", 0.5, 0.5, 0.5], ["Ir", "1b", 0.5, 0.5, 0], ["Pt", "1d", 0, 0, 0.5], ["Al", "2g", 0, 0.5, 0.7513]], "relaxed_in": "r²SCAN", "starting_structure": "a calculated one from the Open Quantum Materials Database"}, "ground_state": {"method": "r²SCAN", "program": "dft", "energy_above_hull_meV_per_atom": 1, "magnetic_order": "antiferromagnetic"}, "notes_on_the_results": {"notes": ["The gradients are for atoms at rest. Vzz is the tensor's principal value of largest size, in 10²¹ V/m², and η its asymmetry. C_Q is the size of eQVzz/h, for ¹⁹¹Ir, which has spin 3/2 and Q = +816 mb (Stone, IAEA, INDC(NDS)-0833, 2021). A site's number counts its element's sites in the structure's order. None is given as a value, since a gradient at Ir didn't settle.", "The gradient at Ir didn't settle, since its Vzz of about −2.55 changes by 0.69 on a coarser mesh of k-points.", "Vzz at other sites: Ti −0.78 to −0.73 (with η = 0.82, so of unsure sign), Fe1 −0.47, Fe2 −0.34, Pt +3.97, Al −0.33 to −0.30 (with η = 0.83, so of unsure sign). Vzz at Fe2 is unsure, since it changes much with the k-points.", "At another element's site that isn't called unsure, a coarser mesh of k-points may change the gradient by up to a quarter, or by 0.04 × 10²¹ V/m² where it is small.", "The remaining notes are on the crystal's structure and ground state.", "In its magnetic order, a distortion shifts atoms by up to 0.01 Å, which is averaged out in the structure that is given."]}, "run_times": {"this_property": ["r²SCAN single point with electric field gradients, 2 runs (32 atoms, spin-polarised, 800 eV cutoff): 5.7 min (128 k-points) and 12 min (250 k-points) on 16 vCPUs (AMD EPYC)."]}}